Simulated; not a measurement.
{"formula": "C10H8Cl2N2OPb", "space_group": "C2", "property": "surface energy and band edges", "of": {"face": "(1 0 0)", "terminations": ["H (out of HCl), with H at 0.61 Å and C at 0.91 Å beneath it as cut", "Cl, with Cl (out of HCl) at 0.71 Å and 2 Pb at 1.36 Å beneath it as cut"]}, "method": {"name": "r²SCAN+rVV10 on a slab", "program": "dft"}, "notes": ["The cut isn't flat, but goes round some atoms.", "The cut breaks 1.4 N–Pb (2.64 Å) and 1.4 Pb–O (2.51 Å) bonds per nm², besides 2.8 H–Cl (2.53 to 2.64 Å) contacts, for the two new faces together.", "The slab's two sides differ, so its energy and stress are their means, and any pair of numbers is in the order of the terminations.", "The slab is bare and stoichiometric. A learned potential (PET-OMat) chose its cut and starting positions, from which r²SCAN+rVV10 relaxed it, with its middle held.", "The values leave out spin–orbit coupling.", "The remaining notes are on the crystal's structure and ground state.", "The gap in r²SCAN+rVV10 is typically 20 to 30% too narrow, by our tests."], "caution": "Some of these results are doubtful; see the notes after them.", "structure": {"cell": {"a": 16.554, "b": 3.995, "c": 17.797, "beta": 94.62}, "sites": [["N", "4c", 0.1162, 0, 0.4104], ["N", "4c", 0.1688, 0.0052, 0.8957], ["H", "4c", 0.04, 0.7476, 0.332], ["H", "4c", 0.077, 0.1883, 0.8219], ["H", "4c", 0.1186, 0.8704, 0.2252], ["H", "4c", 0.1392, 0.9753, 0.7084], ["H", "4c", 0.1668, 0.0767, 0.1405], ["H", "4c", 0.1992, 0.2623, 0.4799], ["H", "4c", 0.213, 0.911, 0.6208], ["H", "4c", 0.2366, 0.3041, 0.0355], ["Pb", "2a", 0, 0.0919, 0], ["Pb", "2b", 0, 0.8841, 0.5], ["C", "4c", 0.0953, 0.8948, 0.3402], ["C", "4c", 0.1402, -0.0342, 0.2801], ["C", "4c", 0.1331, 0.0477, 0.825], ["C", "4c", 0.1696, 0.9276, 0.7636], ["C", "4c", 0.1846, 0.1777, 0.4224], ["C", "4c", 0.2109, 0.1571, 0.2915], ["C", "4c", 0.2236, 0.2059, 0.1533], ["C", "4c", 0.2334, 0.2603, 0.3655], ["C", "4c", 0.2386, 0.8288, 0.9067], ["C", "4c", 0.2439, 0.7588, 0.7725], ["O", "4c", 0.1385, 0.1428, 0.9538], ["Cl", "4c", 0.0395, 0.5983, 0.1137], ["Cl", "4c", 0.0824, 0.355, 0.595]], "relaxed_in": "r²SCAN+rVV10", "starting_structure": "a measured one from the Crystallography Open Database", "slab": {"atoms": 144, "thickness_A": 24.7, "surface_cell": {"a": 3.99, "b": 17.8, "gamma": 90.0}}}, "values": {"mean_surface_energy_J_per_m2": null, "ionisation_energy_eV": null, "electron_affinity_eV": null}, "ground_state": {"method": "r²SCAN+rVV10", "program": "dft", "energy_above_hull_meV_per_atom": 278, "magnetic_order": "none"}, "notes_on_the_results": {"notes": ["More than 3.5 Å below the face, neighbouring atoms move 0.5 Å against each other as the slab relaxes, so it may no longer be a piece of this crystal. So its figures are unreliable, and none is given as a value."], "on_the_method": {"known_error": "None applies, since it gives no value."}}, "run_times": {"this_property": ["The learned potential PET-OMat, first guess at the structure, which DFT may not use (48 atoms): 22 s on 4 vCPUs (Intel Xeon).", "The learned potential PET-OMat, screening and relaxations of candidate slabs, 4 runs: from 3.9 min (at most 128 atoms, 1 face) to 12 min (at most 200 atoms, 8 faces) on 16 vCPUs, summing to 30 min.", "r²SCAN+rVV10 relaxation in a fixed cell, 8 runs (cell with vacuum): from 22 s (96 atoms, 5 k-points, 6 steps) to 8.8 min (192 atoms, 6 k-points, 21 steps) on 16 vCPUs, summing to 22 min.", "r²SCAN+rVV10 single point, 16 runs: from 8 s (48 atoms, 30 k-points) to 2.1 min (192 atoms, 9 k-points, cell with vacuum) on 16 vCPUs, summing to 12 min.", "r²SCAN+rVV10 single point with band energies, 6 runs: from 6 s (48 atoms, 12 k-points, bands at 1 k-point) to 5.3 min (144 atoms, 12 k-points, bands at 26 k-points, cell with vacuum) on 16 vCPUs (Intel Xeon), summing to 16 min.", "HSE06 single point with band energies (48 atoms, 20 k-points, bands at 3 k-points): 57 s on 32 vCPUs (AMD EPYC).", "HSE06 single point (96 atoms, 4 k-points, cell with vacuum): 4.5 min on 16 vCPUs (Intel Xeon).", "Together these used 23 vCPU-hours.", "These runs were for 4 cuts of its faces together."]}}